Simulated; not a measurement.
{"property": "capture of carriers at a defect's level", "host": "polar orthorhombic HfO₂", "formula": "HfO2", "space_group": "Pca2_1", "defect": "N on a site of O", "symbol": "N_O", "level": "(+3/+2)", "lies_on": "site 1 of O's 2 kinds (3 Hf at a mean 2.10 Å in the crystal)", "series": ["Capture at the levels of N_O in polar orthorhombic HfO₂", "Capture at the (+3/+2) level of N_O in polar orthorhombic HfO₂, alone and with a neighbouring defect", "Capture at the (+3/+2) level of defects on a site of O in polar orthorhombic HfO₂", "Capture at the (+3/+2) level of N on an anion's site, in several hosts"], "method": "Every value is calculated by DFT, and not measured, in our plane-wave PAW DFT code. Each is under its method's name: the screened hybrid HSE06; DD-r²SCAN, which is r²SCAN with a share of 1/ε∞ = 0.212 of unscreened exact exchange; the middle-range hybrid HISS; or plain r²SCAN, whose gap is too narrow. The cell has 144 sites, on r²SCAN's lattice, with one mean-value k-point and smooth cutoffs centred on 510 eV (HSE06 and HISS) and 540 eV (DD-r²SCAN and r²SCAN). Each charge's start came from a search of many sites, shapes and spins in r²SCAN and HSE06, on an earlier build. HSE06 relaxed those starts. To find two states that a downhill path joins, one charge's structure is then given the other charge and relaxed. Each method relaxed both states at those spins, and followed each along the line through the minima, with closed shells kept unpolarised. Lower electronic states were searched for at both minima's structures, and not at the other points. The points take a looser SCF tolerance than the default, which moved a test's energy by under 0.2 meV. Where the carrier leaves its orbital on the defect, the difference of the two curves is extended as a straight line. Levels have Kumagai and Oba's correction (Phys. Rev. B 89, 195205), and count from that method's own band edges. The ions beyond the cell are added, as a second vibration that a point charge displaces, to the relaxation energies, Huang–Rhys factors, light, barriers and cross-sections. Cross-sections follow Alkauskas, Yan and Van de Walle (Phys. Rev. B 90, 075202), on each method's anharmonic curves. All take HSE06's electron–phonon coupling with the bands within 26 meV of the edge, uncorrected for the cell's charge, and a point charge's Sommerfeld factor at HSE06's harmonic mean mass. That analysis is by our own code. There is no spin–orbit coupling, dispersion term, vibrational entropy or narrowing of the gap by vibrations.", "lab_check": {"result": "This kind missed most of the marks that were set before it was compared with measurements. Only its levels passed. The figures are HSE06's, mostly for Si, Ge and GaN, and no gate oxide or silicon nitride was checked.", "levels": "Passed in HSE06 and DD-r²SCAN, and missed in the other two. 55 of 57 were found, and missed by 0.13 eV on average (10% of the gap), and by up to 0.67. DD-r²SCAN's missed by 0.13, HISS's by 0.18 and r²SCAN's by 0.28. Differences within a host missed by 0.14 eV, which is 90% of their mean size, though those over 0.2 eV had the right sign in 93% of pairs. The only three in oxides (Ga₂O₃ and ZnO) were all about 0.4 eV too shallow (34 to 71% of their depth). HSE06's gaps of GaN and AlN are 8% too narrow, and the other hybrids' 5 to 16% too wide. Oxides' gaps may be further off.", "relaxation_energies": "Missed. 20 were too large by 0.17 eV on average (53% of the measured mean), as an offset and not a factor, and the other hybrids' were larger still. In GaN about 0.07 eV of that comes from how the measured ones are defined. Changes within a host were good to 28%, and those over 0.1 eV had the right sign in 96% of pairs. Ten phonon energies were 37% too low, largely as they leave out the ions beyond the cell.", "light": "Missed. All 16 energies were too low, by 0.45 eV on average (17%; DD-r²SCAN's missed by 12% and HISS's by 11%) and by up to 1.3 in ZnO, though changes over 0.2 eV within a host all had the right sign. Ten widths in GaN were within 11% on average, but their order was unreliable.", "cross_sections": "Missed badly. 30 of 44 got a value. The 16 that release under three times their relaxation energy were off by a median factor of 10, and by up to 10⁵. The other 14 were off by a median factor of about 6,000, and by up to 10¹⁰ or more, nearly all too low, as were all 7 at attractive centres.", "barriers": "Missed. The cross-sections' own had a value for only 11, which missed by 0.02 eV on average, or as much as their size. Of the 16 classical barriers on the curves, 8 were under 0.1 eV, and the rest were 0.12 to 2.3 eV. So a high barrier or a small cross-section here doesn't show that the real capture is slow."}, "known_error": "A random sample, of 69 levels of 25 defects, was repeated in HSE06 in a cell about twice as large, at one k-point. In gaps over 2 eV the levels moved by 0.3% of the gap on average, the relaxation energies by 1.5% of their mean and the barriers by 5% of theirs. In narrower gaps those were 1.3%, 7% and 27%, the last mostly in a few cases. Cross-sections typically moved under twofold, but at worst by over 10⁵ (in Ge). By the later, fuller set of those repeats, about one in nine distances between the minima, and one in seven Huang–Rhys factors, moved by 10% or more. Searching 26 crossings in all coordinates changed their barriers by about 20% of their mean, and lowered 5 by over 0.1 eV. In a small cell, VASP's HSE06 repeated 172 sums of the two relaxation energies to 0.3% of their mean in the wider gaps, and to 0.5% in the narrower. In one more it ended in another electronic state, and was 55% higher. A barrier that rests on an extended curve is rough. Searching 61 defects again, with three times the random moves, found a lower state at 7 of their 183 stable charges (4%).", "definitions": "Q is the mass-weighted distance along the straight line from the higher charge's minimum (x = 0) to the lower's (x = 1). A charge's relaxation energy is its energy at the other's structure above its own minimum. Its phonon energy is from the cell's curvature along Q about that minimum, and its Huang–Rhys factor counts the phonons in its relaxation. A barrier on the curves is the least classical energy at which the two states meet, with the carrier at its band's edge. Tunnelling or a crossing off the line can make a real activation energy far lower, and a repulsive centre's field adds to it. Marcus's is (released − λ)²/4λ, for the mean relaxation energy λ, where the two are within twofold. A capture is inverted if it releases more than the final charge's relaxation energy. Light's energies are vertical ones, between the level and that band's edge. They're given where they lie in the gap and both charges keep the carrier on the defect, and don't show that it glows. A width is at half height, for a Gaussian. It takes one vibration along the line for all those in the cell, and so is narrower than they would give wherever soft and stiff ones both take part. A cross-section is for direct capture by many phonons alone, into one final structure, and is the coefficient over √(3kT/m), with the density-of-states mass. It leaves out capture through excited or hydrogen-like states, other vibrations, Auger capture and light, so a real one can be far larger. The carrier is taken to be in its band, though many oxides trap holes by themselves. A host's atom between the sites, with an empty site beside it, has sometimes just swung aside by about 1 Å, with its bonds whole. A small v is a vacancy.", "notes_with_values_in_HSE06_unless_they_name_another_method": ["Some of these results are doubtful; see the notes after them."], "band_gap_eV": {"HSE06": 6.09, "DD-r²SCAN": 6.88, "HISS": 6.97, "r²SCAN": 4.94}, "level_above_valence_band_eV": {"HSE06": 1.61, "DD-r²SCAN": 1.78, "HISS": 2.07, "r²SCAN": 0.65}, "distance_between_the_minima_u½Å": {"HSE06": 5.35, "DD-r²SCAN": 5.33, "HISS": 5.35, "r²SCAN": 5.28}, "longest_move_of_an_atom_Å": {"HSE06": 0.64, "DD-r²SCAN": 0.64, "HISS": 0.64, "r²SCAN": 0.65}, "part_of_each_relaxation_energy_from_ions_beyond_the_cell_eV": 0.29, "states": [{"charge": 3, "net_spin_μB": 0, "structure_in_HSE06": "One N lies between the sites, with 2 O at 1.42 to 1.43 Å and 3 Hf at 2.16 to 2.79 Å. A 3-fold site of O is empty, 1.42 Å from the N.", "relaxation_is_a_rough_one_from_an_extended_curve_in": "r²SCAN", "relaxation_energy_eV": {"HSE06": 2.33, "DD-r²SCAN": 2.37, "HISS": 2.69, "r²SCAN": 1.73}, "phonon_energy_meV": {"HSE06": 71, "DD-r²SCAN": 71, "HISS": 78, "r²SCAN": 64}, "Huang_Rhys_factor": {"HSE06": 32.0, "DD-r²SCAN": 33.0, "HISS": 35.0, "r²SCAN": 26.0}}, {"charge": 2, "net_spin_μB": 1, "structure_in_HSE06": "One N lies 0.98 Å from a 3-fold site of O, with 1 O at 1.38 Å and 2 Hf at 2.10 to 2.20 Å.", "relaxation_energy_eV": {"HSE06": 3.84, "DD-r²SCAN": 4.13, "HISS": 4.23, "r²SCAN": 3.74}, "phonon_energy_meV": {"HSE06": 35, "DD-r²SCAN": 35, "HISS": 36, "r²SCAN": 33}, "Huang_Rhys_factor": {"HSE06": 110.0, "DD-r²SCAN": 110.0, "HISS": 110.0, "r²SCAN": 110.0}}], "electron_capture": {"reaction": "N_O(+3) + e⁻ → N_O(+2)", "centre": "attractive", "energy_released_eV": {"HSE06": 4.48, "DD-r²SCAN": 5.09, "HISS": 4.9, "r²SCAN": 4.28}, "barrier_rests_on_an_extended_curve_in": "HSE06, DD-r²SCAN, HISS and r²SCAN", "barrier_on_the_curves_eV": {"HSE06": 0.0, "DD-r²SCAN": 0.03, "HISS": 0.0, "r²SCAN": 0.0}, "Marcus's_barrier_eV": {"HSE06": 0.16, "DD-r²SCAN": 0.26, "HISS": 0.15}, "emitted_light_eV": {"HSE06": 0.63, "DD-r²SCAN": 0.97, "HISS": 0.66, "r²SCAN": 0.54}, "doubts_on_the_cross_section": "A value over 2.2e-14 cm² passes what s-wave scattering allows at 300 K, so it only shows that the capture is very fast.", "direct_multiphonon_cross_section_at_300_K_cm²": {"HSE06": 5.7e-13, "DD-r²SCAN": 2.6e-13, "HISS": 5.9e-13, "r²SCAN": 5.2e-13}, "its_range_among_the_hybrids_in_decades": 0.4, "in_HSE06": {"coupling_eV_per_u½Å": 0.02, "coupling_taken_at": "N_O(+2)", "Sommerfeld_factor_at_300_K": 30.0, "coefficient_at_300_K_cm³_per_s": 4.8e-06, "cross_section_cm²": {"150 K": 1.2e-12, "450 K": 3.5e-13}, "its_activation_energy_near_300_K_eV": -0.03}}, "hole_capture": {"reaction": "N_O(+2) + h⁺ → N_O(+3)", "centre": "repulsive", "energy_released_eV": {"HSE06": 1.61, "DD-r²SCAN": 1.78, "HISS": 2.07, "r²SCAN": 0.65}, "Marcus's_barrier_eV": {"HSE06": 0.18, "DD-r²SCAN": 0.16, "HISS": 0.14}, "absorbed_light_that_frees_the_carrier_eV": {"HSE06": 5.46, "DD-r²SCAN": 5.91, "HISS": 6.31, "r²SCAN": 4.4}, "doubts_on_the_cross_section": "In HSE06, DD-r²SCAN and HISS the curves cross close to the minimum at which the coupling was taken, where a coupling that is linear in the move vanishes, so the cross-section may be off tenfold or more, mostly by being too small.", "direct_multiphonon_cross_section_at_300_K_cm²": {"HSE06": 8.8e-21, "DD-r²SCAN": 6.2e-20, "HISS": 5.1e-20, "r²SCAN": "under 1e-24"}, "its_range_among_the_hybrids_in_decades": 0.8, "in_HSE06": {"coupling_eV_per_u½Å": 0.1, "coupling_taken_at": "N_O(+2)", "Sommerfeld_factor_at_300_K": 0.00019, "coefficient_at_300_K_cm³_per_s": 5.5e-14, "cross_section_cm²": {"150 K": 1.1e-23, "450 K": 1.9e-19}, "its_activation_energy_near_300_K_eV": 0.22}}, "agreement_between_methods": {"the_level_lies": {"in the gap's lower half": "HSE06, DD-r²SCAN, HISS and r²SCAN"}, "the_lower_barrier_on_the_curves_is": {"the electron's": "HSE06, DD-r²SCAN, HISS and r²SCAN"}, "the_electron's_capture_is": {"inverted": "HSE06, DD-r²SCAN, HISS and r²SCAN"}, "the_hole's_capture_is": {"not inverted": "HSE06, DD-r²SCAN, HISS and r²SCAN"}, "range_of_λ_among_the_hybrids_as_percent_of_its_mean": 11}, "atoms_in_HSE06": {"orbital_that_takes_the_carrier": "By Löwdin's projections at x = 0.5 and one k-point, which can make like atoms differ, it has 50% on N1 (mostly p), 23% on O1 (mostly p) and 8% on O2 (mostly p), and 1% on the half of the atoms that is furthest from the defect.", "bonds_and_near_distances_that_change_most_Å_from_+3_to_+2": ["O1–N1 1.425 → 2.544", "Hf5–O1 2.620 → 2.102", "Hf4–N1 2.787 → 3.224", "Hf2–O2 3.160 → 2.969", "O9–Hf5 2.119 → 2.238", "O3–Hf2 2.097 → 2.205"], "columns": "atom | place at x = 0, in Å from the defect's middle | move to x = 1, in Å | moments at x = 0 and 1, in μB | Bader charges likewise", "nearest_atoms": ["N1 | 0.56 0.25 -0.37 | -0.18 -0.31 0.53 | 0.00 0.66 | -0.27 -0.52", "O1 | 0.82 0.47 -1.75 | 0.09 -0.04 -0.53 | 0.00 0.03 | -0.91 -1.36", "O2 | 1.85 0.31 0.24 | -0.14 -0.07 0.06 | 0.00 0.15 | -0.94 -0.90", "Hf1 | 0.31 1.71 1.20 | -0.04 0.01 0.06 | 0.00 0.03 | 2.72 2.70", "Hf2 | -0.02 -1.47 -1.58 | 0.08 0.16 -0.03 | 0.00 0.01 | 2.72 2.75", "O3 | -1.26 -2.40 -0.17 | 0.02 0.02 -0.02 | 0.00 0.01 | -1.41 -1.40", "Hf3 | -2.48 -1.33 1.16 | 0.03 0.01 -0.01 | 0.00 0.01 | 2.76 2.76", "O4 | -1.68 -0.17 2.69 | -0.02 0.00 0.04 | 0.00 0.01 | -1.40 -1.40", "O5 | -3.08 0.40 0.33 | 0.00 0.01 0.01 | 0.00 0.00 | -1.39 -1.39", "O6 | 1.36 -2.28 -0.21 | 0.04 -0.02 -0.03 | 0.00 0.01 | -1.39 -1.38", "O7 | 1.44 2.84 -0.19 | -0.05 -0.06 0.00 | 0.00 0.00 | -1.39 -1.40", "O8 | -1.69 -0.28 -2.14 | -0.01 0.03 -0.02 | 0.00 0.00 | -1.38 -1.38", "Hf4 | 2.74 1.55 -1.51 | -0.13 -0.05 -0.05 | 0.00 0.01 | 2.78 2.78", "Hf5 | 0.25 1.53 -4.08 | 0.05 -0.09 0.07 | 0.00 0.00 | 2.78 2.79", "O9 | -1.26 2.42 -5.26 | -0.01 0.01 0.01 | 0.00 0.00 | -1.39 -1.40"]}, "curves_in_HSE06": {"columns": "x | Q in u½Å | the cell's energy in eV above its own minimum, of N_O(+3) | of N_O(+2). Brackets mark a point that the curve leaves out, as one charge's electrons are changing their state there or before it, and a dash one that wasn't obtained.", "points": ["-0.30 | -1.58 | 2.675 | (6.516)", "-0.24 | -1.27 | 1.452 | (5.270)", "-0.17 | -0.90 | 0.618 | (4.402)", "-0.13 | -0.72 | 0.353 | (4.113)", "0.00 | 0.00 | 0.000 | (3.551)", "0.17 | 0.89 | 0.268 | 2.793", "0.33 | 1.78 | 0.741 | 1.741", "0.50 | 2.68 | 1.176 | 0.954", "0.67 | 3.57 | 1.513 | 0.427", "0.83 | 4.46 | 1.777 | 0.109", "1.00 | 5.35 | 2.038 | 0.000", "1.19 | 6.37 | 2.441 | 0.153", "1.37 | 7.35 | 3.048 | 0.619", "1.55 | 8.31 | (3.946) | 1.424", "1.73 | 9.25 | (5.206) | 2.628"]}, "host_crystal": {"primitive_cell_Å": ["0.0000 5.0301 0.0000", "0.0000 0.0000 5.0588", "5.2461 0.0000 0.0000"], "supercell_matrix": [[-2, 1, -1], [1, -2, -1], [-1, -2, 1]], "nearest_image_Å": 12.4, "means_over_directions_in_r²SCAN": {"optical_permittivity": 4.71, "static_permittivity": 21.6, "mean_longitudinal_optical_phonon_meV": 81}, "masses_of_one_band_and_valley_in_HSE06": {"electron": {"density_of_states": 1.9, "harmonic_mean": 1.8}, "hole": {"density_of_states": 3.5, "harmonic_mean": 1.9}}}, "notes_on_the_results": {"notes_with_values_in_HSE06_unless_they_name_another_method": ["In N_O(+3), N has left its site.", "At the other charge's structure N_O(+3) has a lower electronic state than the one whose values are given: by 0.24 eV in HSE06 (net spin 2 μB), 0.40 eV in DD-r²SCAN (net spin 2 μB) and 0.23 eV in HISS (net spin 0 μB).", "In HSE06, DD-r²SCAN, HISS and r²SCAN the carrier changes its orbital on the defect between the minima. The curves keep to one orbital, so barriers beyond that change are less sure.", "In HSE06, DD-r²SCAN, HISS and r²SCAN an atom moves by over 0.6 Å, so one straight vibration describes the change only roughly."]}, "run_times": ["HSE06 relaxation and search for lower electronic states in our DFT code, 3 runs (144 atoms): 29 to 42 s each on one H100.", "HSE06 in our DFT code: both charges' relaxations, the points of both curves, and the searches for lower electronic states (144 atoms): 365 s on one H100.", "HSE06 relaxation of the perfect supercell, and band edges in the primitive cell, in our DFT code (144 atoms): 20 s on one H200.", "HSE06 electron–phonon couplings with the band edges in our DFT code (144 atoms): 193 s on one H100.", "DD-r²SCAN in our DFT code: both charges' relaxations, the points of both curves, and the searches for lower electronic states (144 atoms): 371 s on one H100.", "DD-r²SCAN relaxation of the perfect supercell, and band edges in the primitive cell, in our DFT code (144 atoms): 23 s on one H200.", "HISS in our DFT code: both charges' relaxations, the points of both curves, and the searches for lower electronic states (144 atoms): 360 s on one H100.", "HISS relaxation of the perfect supercell, and band edges in the primitive cell, in our DFT code (144 atoms): 46 s on one H200.", "r²SCAN in our DFT code: both charges' relaxations, the points of both curves, and the searches for lower electronic states (144 atoms): 1,624 s on 32 vCPUs (AMD EPYC 9755).", "r²SCAN relaxation of the perfect supercell, and band edges in the primitive cell, in our DFT code (144 atoms): 34 s on 32 vCPUs (AMD EPYC)."]}